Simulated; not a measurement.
{"formula": "La2ZnPtO6", "space_group": "P2_1/c", "property": "shifts of the vibrations at Γ with pressure", "method": {"name": "harmonic modes at Γ, from force constants by perturbation theory in r²SCAN, in cells with 2% less and more volume, with the shape and atoms relaxed", "program": "The DFT code, with our own scripts for the modes and their slopes", "known_error": "In our tests on 14 insulators without moments, half of 62 measured slopes, all under 10 cm⁻¹ per GPa, were met within 0.4, and nine in ten within 1.1."}, "notes": ["A Grüneisen parameter is −d ln ν/d ln V, and a slope is that times the frequency over the bulk modulus, both at zero pressure and 0 K.", "In our tests, two codes' Grüneisen parameters differed by up to 0.15 for lines above 170 cm⁻¹, and mostly by up to 0.4 for those from 90 to 150, and none under 90 was compared. For a line near 90 cm⁻¹ that pressure softens fast, they were −5.9 and −4.4.", "Polar modes are taken at their transverse frequencies.", "The cell's angles change too, so the axes' changes needn't add up to the volume's.", "The values leave out spin–orbit coupling.", "The remaining notes are on the crystal's structure and ground state.", "The gap of an oxide of Zn, Cd, In or tetravalent Sn in r²SCAN is often half the real one."], "structure": {"cell": {"a": 5.591, "b": 5.7, "c": 9.703, "beta": 125.19}, "sites": [["La", "4e", 0.2607, 0.0494, 0.7495], ["Zn", "2a", 0, 0, 0], ["Pt", "2d", 0.5, 0, 0.5], ["O", "4e", 0.1648, 0.0213, 0.2525], ["O", "4e", 0.2553, 0.7037, 0.0464], ["O", "4e", 0.3462, 0.2106, 0.0475]], "relaxed_in": "r²SCAN", "starting_structure": "a calculated one from the Open Quantum Materials Database"}, "values": {"highest_mode_slope_cm-1_per_GPa": 6.5, "highest_mode_gruneisen_parameter": 1.67, "least_gruneisen_parameter_of_modes_from_50_cm-1": -0.95, "modes": [{"frequency_cm-1": 77, "symmetry": "Au", "allowed_in": "infrared", "gruneisen_parameter": 1.9, "slope_cm-1_per_GPa": 0.9, "kinetic_energy_and_motion": "La 77%"}, {"frequency_cm-1": 88, "symmetry": "Ag", "allowed_in": "Raman", "gruneisen_parameter": -0.1, "slope_cm-1_per_GPa": -0.1, "kinetic_energy_and_motion": "La 92%"}, {"frequency_cm-1": 94, "symmetry": "Bg", "allowed_in": "Raman", "gruneisen_parameter": 1.0, "slope_cm-1_per_GPa": 0.6, "kinetic_energy_and_motion": "La 96%"}, {"frequency_cm-1": 112, "symmetry": "Au", "allowed_in": "infrared", "gruneisen_parameter": 2.4, "slope_cm-1_per_GPa": 1.7, "kinetic_energy_and_motion": "La 67%, Zn 19%"}, {"frequency_cm-1": 115, "symmetry": "Bu", "allowed_in": "infrared", "gruneisen_parameter": 1.9, "slope_cm-1_per_GPa": 1.3, "kinetic_energy_and_motion": "La 55%, Pt 27%"}, {"frequency_cm-1": 122, "symmetry": "Bu", "allowed_in": "infrared", "gruneisen_parameter": 0.9, "slope_cm-1_per_GPa": 0.7, "kinetic_energy_and_motion": "Pt 47%, Zn 33%"}, {"frequency_cm-1": 124, "symmetry": "Au", "allowed_in": "infrared", "gruneisen_parameter": 1.1, "slope_cm-1_per_GPa": 0.8, "kinetic_energy_and_motion": "Pt 47%, Zn 22%, La 19%"}, {"frequency_cm-1": 134, "symmetry": "Ag", "allowed_in": "Raman", "gruneisen_parameter": 2.0, "slope_cm-1_per_GPa": 1.6, "kinetic_energy_and_motion": "La 94%"}, {"frequency_cm-1": 134, "symmetry": "Bu", "allowed_in": "infrared", "gruneisen_parameter": 1.8, "slope_cm-1_per_GPa": 1.5, "kinetic_energy_and_motion": "La 54%, Pt 32%"}, {"frequency_cm-1": 136, "symmetry": "Ag", "allowed_in": "Raman", "gruneisen_parameter": 1.6, "slope_cm-1_per_GPa": 1.3, "kinetic_energy_and_motion": "La 80%, O 20%"}, {"frequency_cm-1": 139, "symmetry": "Bu", "allowed_in": "infrared", "gruneisen_parameter": 1.5, "slope_cm-1_per_GPa": 1.3, "kinetic_energy_and_motion": "La 52%, Pt 27%"}, {"frequency_cm-1": 140, "symmetry": "Au", "allowed_in": "infrared", "gruneisen_parameter": 1.0, "slope_cm-1_per_GPa": 0.9, "kinetic_energy_and_motion": "La 45%, Pt 32%, Zn 17%"}, {"frequency_cm-1": 151, "symmetry": "Au", "allowed_in": "infrared", "gruneisen_parameter": 0.8, "slope_cm-1_per_GPa": 0.7, "kinetic_energy_and_motion": "Pt 66%, Zn 22%"}, {"frequency_cm-1": 152, "symmetry": "Bg", "allowed_in": "Raman", "gruneisen_parameter": 1.0, "slope_cm-1_per_GPa": 0.9, "kinetic_energy_and_motion": "La 93%"}, {"frequency_cm-1": 154, "symmetry": "Bg", "allowed_in": "Raman", "gruneisen_parameter": 1.6, "slope_cm-1_per_GPa": 1.5, "kinetic_energy_and_motion": "La 72%, O 28%"}, {"frequency_cm-1": 178, "symmetry": "Bg", "allowed_in": "Raman", "gruneisen_parameter": -0.42, "slope_cm-1_per_GPa": -0.5, "kinetic_energy_and_motion": "O 81%, La 19%"}, {"frequency_cm-1": 181, "symmetry": "Au", "allowed_in": "infrared", "gruneisen_parameter": 3.08, "slope_cm-1_per_GPa": 3.4, "kinetic_energy_and_motion": "Zn 66%, Pt 25%"}, {"frequency_cm-1": 191, "symmetry": "Bu", "allowed_in": "infrared", "gruneisen_parameter": 2.98, "slope_cm-1_per_GPa": 3.5, "kinetic_energy_and_motion": "Zn 77%"}, {"frequency_cm-1": 192, "symmetry": "Bu", "allowed_in": "infrared", "gruneisen_parameter": 3.11, "slope_cm-1_per_GPa": 3.7, "kinetic_energy_and_motion": "Zn 74%"}, {"frequency_cm-1": 196, "symmetry": "Ag", "allowed_in": "Raman", "gruneisen_parameter": 0.41, "slope_cm-1_per_GPa": 0.5, "kinetic_energy_and_motion": "O 75%, La 25%"}, {"frequency_cm-1": 204, "symmetry": "Au", "allowed_in": "infrared", "gruneisen_parameter": 2.32, "slope_cm-1_per_GPa": 2.9, "kinetic_energy_and_motion": "Zn 85%"}, {"frequency_cm-1": 209, "symmetry": "Bg", "allowed_in": "Raman", "gruneisen_parameter": -0.95, "slope_cm-1_per_GPa": -1.2, "kinetic_energy_and_motion": "O 99%"}, {"frequency_cm-1": 216, "symmetry": "Au", "allowed_in": "infrared", "gruneisen_parameter": 2.39, "slope_cm-1_per_GPa": 3.1, "kinetic_energy_and_motion": "Zn 49%, La 36%"}, {"frequency_cm-1": 224, "symmetry": "Bu", "allowed_in": "infrared", "gruneisen_parameter": 1.76, "slope_cm-1_per_GPa": 2.4, "kinetic_energy_and_motion": "Zn 64%, La 25%"}, {"frequency_cm-1": 235, "symmetry": "Ag", "allowed_in": "Raman", "gruneisen_parameter": -0.16, "slope_cm-1_per_GPa": -0.2, "kinetic_energy_and_motion": "O 96%"}, {"frequency_cm-1": 259, "symmetry": "Ag", "allowed_in": "Raman", "gruneisen_parameter": 0.0, "slope_cm-1_per_GPa": 0.0, "kinetic_energy_and_motion": "O 97%"}, {"frequency_cm-1": 267, "symmetry": "Au", "allowed_in": "infrared", "gruneisen_parameter": 1.0, "slope_cm-1_per_GPa": 1.6, "kinetic_energy_and_motion": "O 94%"}, {"frequency_cm-1": 279, "symmetry": "Au", "allowed_in": "infrared", "gruneisen_parameter": 0.15, "slope_cm-1_per_GPa": 0.2, "kinetic_energy_and_motion": "O 96%"}, {"frequency_cm-1": 280, "symmetry": "Bu", "allowed_in": "infrared", "gruneisen_parameter": 0.86, "slope_cm-1_per_GPa": 1.5, "kinetic_energy_and_motion": "O 91%"}, {"frequency_cm-1": 284, "symmetry": "Bu", "allowed_in": "infrared", "gruneisen_parameter": 0.6, "slope_cm-1_per_GPa": 1.1, "kinetic_energy_and_motion": "O 84%, Pt 16%"}, {"frequency_cm-1": 295, "symmetry": "Bg", "allowed_in": "Raman", "gruneisen_parameter": 1.56, "slope_cm-1_per_GPa": 2.8, "kinetic_energy_and_motion": "O 95%"}, {"frequency_cm-1": 319, "symmetry": "Ag", "allowed_in": "Raman", "gruneisen_parameter": 1.13, "slope_cm-1_per_GPa": 2.2, "kinetic_energy_and_motion": "O 98%"}, {"frequency_cm-1": 321, "symmetry": "Bu", "allowed_in": "infrared", "gruneisen_parameter": -0.04, "slope_cm-1_per_GPa": -0.1, "kinetic_energy_and_motion": "O 93%"}, {"frequency_cm-1": 322, "symmetry": "Au", "allowed_in": "infrared", "gruneisen_parameter": 0.09, "slope_cm-1_per_GPa": 0.2, "kinetic_energy_and_motion": "O 84%"}, {"frequency_cm-1": 351, "symmetry": "Bg", "allowed_in": "Raman", "gruneisen_parameter": 0.58, "slope_cm-1_per_GPa": 1.2, "kinetic_energy_and_motion": "O 94%"}, {"frequency_cm-1": 366, "symmetry": "Ag", "allowed_in": "Raman", "gruneisen_parameter": 1.25, "slope_cm-1_per_GPa": 2.8, "kinetic_energy_and_motion": "O 100%"}, {"frequency_cm-1": 366, "symmetry": "Au", "allowed_in": "infrared", "gruneisen_parameter": 1.44, "slope_cm-1_per_GPa": 3.2, "kinetic_energy_and_motion": "O 95%"}, {"frequency_cm-1": 371, "symmetry": "Bg", "allowed_in": "Raman", "gruneisen_parameter": 0.92, "slope_cm-1_per_GPa": 2.1, "kinetic_energy_and_motion": "O 94%"}, {"frequency_cm-1": 374, "symmetry": "Ag", "allowed_in": "Raman", "gruneisen_parameter": 1.13, "slope_cm-1_per_GPa": 2.6, "kinetic_energy_and_motion": "O 100%"}, {"frequency_cm-1": 387, "symmetry": "Bu", "allowed_in": "infrared", "gruneisen_parameter": 0.93, "slope_cm-1_per_GPa": 2.2, "kinetic_energy_and_motion": "O 90%"}, {"frequency_cm-1": 388, "symmetry": "Au", "allowed_in": "infrared", "gruneisen_parameter": 1.1, "slope_cm-1_per_GPa": 2.6, "kinetic_energy_and_motion": "O 94%"}, {"frequency_cm-1": 395, "symmetry": "Bu", "allowed_in": "infrared", "gruneisen_parameter": 1.03, "slope_cm-1_per_GPa": 2.5, "kinetic_energy_and_motion": "O 88%"}, {"frequency_cm-1": 431, "symmetry": "Au", "allowed_in": "infrared", "gruneisen_parameter": 1.42, "slope_cm-1_per_GPa": 3.7, "kinetic_energy_and_motion": "O 96%"}, {"frequency_cm-1": 437, "symmetry": "Bu", "allowed_in": "infrared", "gruneisen_parameter": 0.81, "slope_cm-1_per_GPa": 2.2, "kinetic_energy_and_motion": "O 99%"}, {"frequency_cm-1": 443, "symmetry": "Bg", "allowed_in": "Raman", "gruneisen_parameter": 0.89, "slope_cm-1_per_GPa": 2.4, "kinetic_energy_and_motion": "O 100%"}, {"frequency_cm-1": 537, "symmetry": "Bu", "allowed_in": "infrared", "gruneisen_parameter": 2.27, "slope_cm-1_per_GPa": 7.5, "kinetic_energy_and_motion": "O 90%; stretches Pt–O and Zn–O"}, {"frequency_cm-1": 539, "symmetry": "Au", "allowed_in": "infrared", "gruneisen_parameter": 2.28, "slope_cm-1_per_GPa": 7.5, "kinetic_energy_and_motion": "O 90%; stretches Pt–O and Zn–O"}, {"frequency_cm-1": 556, "symmetry": "Bu", "allowed_in": "infrared", "gruneisen_parameter": 2.08, "slope_cm-1_per_GPa": 7.1, "kinetic_energy_and_motion": "O 92%; stretches Pt–O and Zn–O"}, {"frequency_cm-1": 556, "symmetry": "Bu", "allowed_in": "infrared", "gruneisen_parameter": 2.14, "slope_cm-1_per_GPa": 7.3, "kinetic_energy_and_motion": "O 91%; stretches Pt–O and Zn–O"}, {"frequency_cm-1": 558, "symmetry": "Au", "allowed_in": "infrared", "gruneisen_parameter": 2.08, "slope_cm-1_per_GPa": 7.1, "kinetic_energy_and_motion": "O 90%; stretches Pt–O"}, {"frequency_cm-1": 569, "symmetry": "Ag", "allowed_in": "Raman", "gruneisen_parameter": 1.84, "slope_cm-1_per_GPa": 6.4, "kinetic_energy_and_motion": "O 100%; stretches Pt–O and Zn–O"}, {"frequency_cm-1": 570, "symmetry": "Bg", "allowed_in": "Raman", "gruneisen_parameter": 1.82, "slope_cm-1_per_GPa": 6.3, "kinetic_energy_and_motion": "O 100%; stretches Pt–O"}, {"frequency_cm-1": 574, "symmetry": "Ag", "allowed_in": "Raman", "gruneisen_parameter": 1.87, "slope_cm-1_per_GPa": 6.5, "kinetic_energy_and_motion": "O 100%; stretches Pt–O and Zn–O"}, {"frequency_cm-1": 577, "symmetry": "Au", "allowed_in": "infrared", "gruneisen_parameter": 1.71, "slope_cm-1_per_GPa": 6.0, "kinetic_energy_and_motion": "O 90%; stretches Pt–O"}, {"frequency_cm-1": 605, "symmetry": "Bg", "allowed_in": "Raman", "gruneisen_parameter": 1.59, "slope_cm-1_per_GPa": 5.9, "kinetic_energy_and_motion": "O 99%; stretches Pt–O and Zn–O"}, {"frequency_cm-1": 635, "symmetry": "Bg", "allowed_in": "Raman", "gruneisen_parameter": 1.75, "slope_cm-1_per_GPa": 6.8, "kinetic_energy_and_motion": "O 100%; stretches Pt–O and Zn–O"}, {"frequency_cm-1": 638, "symmetry": "Ag", "allowed_in": "Raman", "gruneisen_parameter": 1.67, "slope_cm-1_per_GPa": 6.5, "kinetic_energy_and_motion": "O 100%; stretches Pt–O and Zn–O"}], "bulk_modulus_GPa": 164, "percent_change_of_axes_for_1_percent_of_volume": {"a": 0.22, "b": 0.51, "c": 0.23}}, "ground_state": {"method": "r²SCAN", "program": "dft", "energy_above_hull_meV_per_atom": 0, "magnetic_order": "none"}, "notes_on_the_results": {"notes": ["A separate calculation of its harmonic spectrum, by frozen waves, found no imaginary mode at its own wavevectors."]}, "run_times": {"this_property": ["r²SCAN relaxation in a fixed cell, 7 runs (20 atoms, 150 k-points): from 12 s (1 step) to 25 s (4 steps) on 16 vCPUs (AMD EPYC), summing to 2.3 min.", "r²SCAN DFPT Γ-point phonons with their ground state, 3 runs (20 atoms, 75 k-points): 56 to 73 s each on 16 vCPUs, summing to 3.1 min.", "Together these used 86 vCPU-minutes."]}}